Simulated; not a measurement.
{"formula": "C4H4BrN2NaO3", "space_group": "C2/c", "property": "orbital make-up of the electronic states", "method": {"name": "r²SCAN+rVV10, with Löwdin's projections of the states", "program": "our DFT code", "known_error": "In our tests on 61 crystals, our DFT code and VASP agreed within 0.05 eV on a centre and 1 point on a share nine times in ten, but another choice of orbitals often changes a share by 10 to 60% of itself, and typically moves a centre by 0.1 eV, or by 0.3 for an early metal's d and 0.7 for a metal's p."}, "notes": ["Our DFT code projects the states on free atoms' orbitals, made orthogonal by Löwdin's method, and our own script averages over energy, so counts and shares are approximate.", "A shell's centre is the mean energy of the middle 80% of its filled states, over all its element's atoms, and its marks are the means around their 10% and 90% points. Its count includes its share of the bonds, so a formally empty shell has one too.", "Energies are from the valence-band top, and states are counted down to −12 eV. A shell may have gaps between its marks, so its centre is a mean and needn't be a level. Weight in a distant band can pull a mark far out, and the centre too.", "The shares of the highest filled and the lowest empty state are means over any states that are degenerate with them. Those within 0.3 eV can differ, since a flatter band nearby can outweigh that state.", "The rest of the states lies in shells that aren't named, such as most elements' outer s, or in no orbital, as between the atoms. Most metals' empty p shells aren't projected on, so their neighbours' counts and shares take in part of that weight.", "These states are calculated without spin–orbit coupling, which would split Br 4p.", "The remaining notes are on the crystal's structure and ground state.", "The gap in r²SCAN+rVV10 is typically 20 to 30% too narrow, by our tests."], "caution": "Some of these results are doubtful; see the notes after them.", "structure": {"cell": {"a": 14.031, "b": 7.128, "c": 13.854, "beta": 103.03}, "sites": [["Na", "4e", 0, 0.1212, 0.25], ["Na", "4e", 0, 0.6339, 0.25], ["C", "8f", 0.1132, 0.1022, 0.6157], ["C", "8f", 0.1657, 0.083, 0.4599], ["C", "8f", 0.2135, 0.0473, 0.6699], ["C", "8f", 0.2246, 0.4556, 0.8915], ["O", "8f", 0.0454, 0.1258, 0.6565], ["O", "8f", 0.1535, 0.3596, 0.8571], ["O", "8f", 0.1489, 0.1151, 0.3709], ["N", "8f", 0.101, 0.1347, 0.5164], ["N", "8f", 0.2505, 0.493, 0.9917], ["H", "8f", 0.0377, 0.2005, 0.4791], ["H", "8f", 0.2044, 0.4464, 0.0349], ["H", "8f", 0.2107, 0.0359, 0.2349], ["H", "8f", 0.2483, 0.3221, 0.3021], ["Br", "8f", 0.0847, 0.3701, 0.125]], "relaxed_in": "r²SCAN+rVV10", "starting_structure": "a measured one from the Crystallography Open Database"}, "values": {"filled_shells": {"C 2p": {"electrons_per_atom": 2.1, "centre_eV": -6.43, "lower_mark_eV": -10.4, "upper_mark_eV": -3.6}, "O 2p": {"electrons_per_atom": 4.7, "centre_eV": -3.61, "lower_mark_eV": -6.9, "upper_mark_eV": -1.0}, "N 2p": {"electrons_per_atom": 3.9, "centre_eV": -6.52, "lower_mark_eV": -11.6, "upper_mark_eV": -1.7}, "H 1s": {"electrons_per_atom": 0.6, "centre_eV": -6.53, "lower_mark_eV": -9.9, "upper_mark_eV": -3.4}, "Br 4p": {"electrons_per_atom": 5.7, "centre_eV": -0.49, "lower_mark_eV": -1.0, "upper_mark_eV": -0.1}}, "shares_within_0.3_eV_of_the_valence_band_top_percent": {"Br 4p": 94, "O 2p": 2, "C 2p": 1, "N 2p": 1, "the rest": 1}, "shares_within_0.3_eV_of_the_conduction_band_bottom_percent": {"C 2p": 56, "O 2p": 32, "H 1s": 8, "Br 4p": 1, "the rest": 4}, "shares_of_the_highest_filled_state_percent": {"Br 4p": 94, "O 2p": 2, "N 2p": 1, "C 2p": 1, "the rest": 1}, "shares_of_the_lowest_empty_state_percent": {"C 2p": 53, "O 2p": 31, "H 1s": 11, "the rest": 4}}, "ground_state": {"method": "r²SCAN+rVV10", "program": "our DFT code", "energy_above_hull_meV_per_atom": 88, "magnetic_order": "none"}, "notes_on_the_results": {"notes": ["What a shell has below the lowest energy that is counted, as in the 2s bands of N, O and F, is left out, so its count can be short. That limit may run through a band here, so the marks and centres of C 2p and N 2p may depend on it.", "The remaining notes are on the crystal's structure and ground state.", "Its volume ends 5% smaller than in the measured structure from which it began."]}, "run_times": {"this_property": ["Our DFT code, r²SCAN+rVV10 single point with density of states (60 atoms, 48 k-points, 405-point k-mesh for the density of states): 2.0 min on 16 vCPUs (AMD EPYC)."]}}